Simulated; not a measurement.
{"formula": "Pd6AuGe", "space_group": "P4/mmm", "property": "orbital make-up of the electronic states", "method": {"name": "r²SCAN, with Löwdin's projections of the states", "program": "our DFT code", "known_error": "In our tests on 61 crystals, our DFT code and VASP agreed within 0.05 eV on a centre and 1 point on a share nine times in ten, but another choice of orbitals often changes a share by 10 to 60% of itself, and typically moves a centre by 0.1 eV, or by 0.3 for an early metal's d and 0.7 for a metal's p."}, "notes": ["Our DFT code projects the states on free atoms' orbitals, made orthogonal by Löwdin's method, and our own script averages over energy, so counts and shares are approximate.", "A shell's centre is the mean energy of the middle 80% of its filled states, over all its element's atoms, and its marks are the means around their 10% and 90% points. Its count includes its share of the bonds, so a formally empty shell has one too.", "Energies are from the Fermi level, and states are counted down to −12 eV, or −17 for Ge 4s and Ge 4p. A shell may have gaps between its marks, so its centre is a mean and needn't be a level. Weight in a distant band can pull a mark far out, and the centre too.", "Densities of states are of both spins, and are converged to about 5%, except beside narrow peaks and in dips. Those at the Fermi level are averaged over about 0.1 eV, so beside a steep edge they take in its tail.", "The rest of the states lies in shells that aren't named, such as most elements' outer s, or in no orbital, as between the atoms. Most metals' empty p shells aren't projected on, so their neighbours' counts and shares take in part of that weight.", "These states are calculated without spin–orbit coupling, which would split Au 5d."], "values": {"filled_shells": {"Pd 4d": {"electrons_per_atom": 9.3, "centre_eV": -2.59, "lower_mark_eV": -4.9, "upper_mark_eV": -0.7}, "Au 5d": {"electrons_per_atom": 9.7, "centre_eV": -4.12, "lower_mark_eV": -5.4, "upper_mark_eV": -1.5}, "Ge 4s": {"electrons_per_atom": 1.5, "centre_eV": -9.07, "lower_mark_eV": -10.4, "upper_mark_eV": -1.9}, "Ge 4p": {"electrons_per_atom": 2.5, "centre_eV": -4.42, "lower_mark_eV": -6.0, "upper_mark_eV": -1.5}}, "states_at_the_fermi_level_per_eV_per_atom": 0.69, "mean_states_per_eV_per_atom_in_ranges_from_the_fermi_level": {"−1.5 to 0 eV": 1.52, "−0.3 to 0 eV": 1.11, "0 to 0.3 eV": 0.54, "0 to 1.5 eV": 0.34}, "shares_at_the_fermi_level_percent": {"Pd 4d": 75, "Ge 4p": 5, "Au 5d": 4, "Ge 4s": 4, "the rest": 12}, "states_at_the_fermi_level_per_eV_per_atom_of_its_element": {"Pd 4d": 0.7, "Au 5d": 0.25, "Ge 4s": 0.19, "Ge 4p": 0.25}}, "structure": {"cell": {"a": 4.035, "c": 7.443}, "sites": [["Pd", "1a", 0, 0, 0], ["Pd", "1b", 0, 0, 0.5], ["Pd", "4i", 0, 0.5, 0.2631], ["Au", "1c", 0.5, 0.5, 0], ["Ge", "1d", 0.5, 0.5, 0.5]], "relaxed_in": "r²SCAN", "starting_structure": "a calculated one from the Alexandria database"}, "ground_state": {"method": "r²SCAN", "program": "our DFT code", "energy_above_hull_meV_per_atom": 60, "magnetic_order": "none"}, "notes_on_the_results": {"notes": ["Within 1.5 eV of the Fermi level the density of states, per eV and atom and averaged over about 0.1 eV, is highest (2.16) at the lower end of that range. Within 1.5 eV of the Fermi level it is lowest (0.20) at +1.05 eV."]}, "run_times": {"this_property": ["Our DFT code, r²SCAN single point with density of states (8 atoms, 405 k-points, 2,304-point k-mesh for the density of states): 44 s on 4 vCPUs (AMD EPYC)."]}}